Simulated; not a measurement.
{"material": "amorphous Si₅₆Ge₂₃Na₂₁ oxide", "family": "silicate glasses and oxynitrides", "design": {"base": "Si", "second": "Ge", "second_percent": 23, "third": "Na", "third_percent": 21, "fourth": null, "fourth_percent": 0, "nitrogen": 0}, "nominal_atomic_percent": {"Ge": 8.57, "Na": 7.82, "O": 62.76, "Si": 20.86}, "method": "The learned potential PET-MAD-S 1.6 cooled 6 melts of about 101 atoms (starting temperature 4100 to 4400 K) at 89 to 96 K/ps, with its pressure corrected to DFT's, to 45% of their starting temperature, and then to 300 K in a few ps. r²SCAN+rVV10 then relaxed each glass's atoms and volume at 0 K. Springs kept the hot anions from pairing. So fast a quench leaves more disorder than a real glass has, and the composition may really crystallise or unmix. VASP then calculated the cells in r²SCAN+rVV10 at one k-point, without spin. A learned potential proposes how the ions follow a strain or a field, and directions in which it slides are pinned. That can leave one cell's modulus a fifth too high. The moduli are Voigt's averages, an upper bound. Neighbours are counted within 1.32 times the cation's usual distance to its three nearest anions, and their means are over the cations. The mean bond length averages each kind of bond's median. The formation energy is from the elements' crystals and molecules, with no correction. The electrons' responses are plain r²SCAN's. The spectrum is of independent electrons on a finer mesh, with the empty bands raised by HSE06's shift. Tauc's line is fitted where α is 30,000 to 200,000 per cm, and no gap is given where it ends well below the cells' lowest transitions. The index is at 633 nm, from ε∞ in a finite field, with that spectrum's dispersion.", "check_against_measurements": {"summary": "Against measurements on dense films and bulk glasses of oxides and oxynitrides, this method's mean error, and its root-mean-square error in a change, were: density 1% low and 5% (45 cases); Young's modulus 18% low and 21% (29 cases); index 1% high and 3% (34 cases); dielectric constant κ 3% low and 37% (76 cases); Tauc gap 13% low and 23% (31 cases, and 1 with no value). Over amorphous materials of all sorts, they were 1% high and 2% for 50 bond lengths, and 1% high and 13% for 53 coordination numbers. No formation energy or thermal conductivity was compared.", "properties": {"density": {"bar": "met", "least_change_taken_as_resolved": "12%"}, "Young's modulus": {"bar": "missed, with an error in a change of 21% (23% among films), against a bar of 11% and 64% for predicting no change", "least_change_taken_as_resolved": "26%"}, "refractive index": {"bar": "missed, with an error in a change of 4.1% among films, against a bar of 3.5% and 19% for predicting no change", "least_change_taken_as_resolved": "7%"}, "dielectric constant κ": {"bar": "missed, with an error in a change of 37% (45% among films), against a bar of 15% and 90% for predicting no change", "least_change_taken_as_resolved": "45%"}, "Tauc gap": {"bar": "missed, with an error in a change of 23%, against a bar of 9% and 39% for predicting no change", "least_change_taken_as_resolved": "26%"}, "mean bond length": {"bar": "missed, with an error in a change of 2.7% among films, against a bar of 2% and 22% for predicting no change", "least_change_taken_as_resolved": "4%"}, "mean coordination number": {"bar": "missed, with an error in a change of 13% (15% among films), against a bar of 10% and 69% for predicting no change", "least_change_taken_as_resolved": "17%"}}}, "density_g_per_cm3": {"mean": 2.709, "standard_error": 0.046, "cells": 6}, "youngs_modulus_gpa": {"mean": 52.647, "standard_error": 2.166, "cells": 6}, "refractive_index": {"mean": 1.517, "standard_error": 0.011, "cells": 4}, "static_dielectric_constant": {"mean": 5.152, "standard_error": 0.278, "cells": 4}, "tauc_gap_ev": {"mean": 5.624, "standard_error": 0.145, "cells": 4}, "mean_coordination": {"mean": 4.257, "standard_error": 0.056, "cells": 6}, "mean_bond_length_angstrom": {"mean": 1.853, "standard_error": 0.013, "cells": 6}, "formation_energy_ev_per_atom": {"mean": -2.558, "standard_error": 0.007, "cells": 6}, "neighbours": {"Ge": {"O": {"number": 4.25, "median_distance_angstrom": 1.763}}, "Na": {"O": {"number": 4.896, "median_distance_angstrom": 2.429}}, "O": {"Ge": {"number": 0.582, "median_distance_angstrom": 1.763}, "Na": {"number": 0.618, "median_distance_angstrom": 2.429}, "Si": {"number": 1.332, "median_distance_angstrom": 1.625}}, "Si": {"O": {"number": 4.016, "median_distance_angstrom": 1.625}}}, "spectrum": {"note": "Near and below the gap it includes the defect states that so fast a quench leaves.", "photon_energy_ev": [4.6, 5.1, 5.6, 6.1, 6.6, 7.1, 7.6, 8.1, 8.6], "epsilon_2": [0.001, 0.01, 0.031, 0.069, 0.159, 0.307, 0.566, 0.731, 0.821]}, "notes_on_the_results": {"remarks": ["HSE06's highest filled and lowest empty levels at Γ, which may be a defect's, lie 4.06, 5.00, 4.77, 4.50 eV apart in the cells. It puts the six levels on each side of the gap 1.24 eV further apart, on average, than r²SCAN does.", "Tauc's line is fitted to the cells' mean r²SCAN spectrum of independent electrons, raised by that much, where α is 30,000 to 200,000 cm⁻¹. α first reaches 10,000 cm⁻¹ at 6.00 eV and 100,000 cm⁻¹ at 7.40 eV.", "The cells' own indices are 1.491, 1.510, 1.523, 1.544, and those cells' mean density is 2.697 g/cm³."]}, "run_times": ["melt and quench on the learned potential PET-MAD-S 1.6, 5 runs (99 to 102 atoms): 4,266 to 4,835 s each on 4 vCPUs (Intel Xeon).", "r²SCAN+rVV10 relaxation in VASP, 6 runs (99 to 102 atoms): 678 to 1,622 s each on 16 vCPUs (AMD EPYC, Intel Xeon).", "r²SCAN response to a field in VASP, 4 runs (99 to 102 atoms): 1,003 to 2,376 s each on 16 vCPUs (AMD EPYC, Intel Xeon).", "r²SCAN response to a field in VASP (again, by damped steps, as the Born charges had missed their sum rule), 2 runs (102 atoms): 2,449 to 3,097 s each on 16 vCPUs (AMD EPYC, Intel Xeon).", "r²SCAN+rVV10 force constants in VASP, 4 runs (99 to 102 atoms): 706 to 1,229 s each on 16 vCPUs (AMD EPYC).", "r²SCAN+rVV10 elastic constants in VASP, 6 runs (99 to 102 atoms): 1,488 to 2,322 s each on 16 vCPUs (AMD EPYC, Intel Xeon).", "HSE06 levels in VASP, 4 runs (99 to 102 atoms): 138 to 280 s each on 16 vCPUs (AMD EPYC, Intel Xeon).", "r²SCAN optical spectrum in VASP, 4 runs (99 to 102 atoms): 463 to 884 s each on 16 vCPUs (AMD EPYC, Intel Xeon).", "melt and quench on the learned potential PET-MAD-S 1.6 (with VASP's single points, to correct its pressure) (102 atoms): 7,940 s on 4 vCPUs (AMD EPYC)."]}